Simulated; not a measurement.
{"formula": "C8H14N4OS", "space_group": "P-1", "property": "Bader charges", "method": {"name": "r²SCAN+rVV10, with Bader's analysis of the density", "program": "our DFT code", "known_error": "In our tests on over 100 crystals, our DFT code's and VASP's mean charges of an element differed by 0.01 e in the median, and by about 0.3 e at most, in perchlorates, where our DFT code's match a calculation with all the electrons."}, "notes": ["Sites are numbered by element in the order of the structure's list, and are given only where an element's atoms differ by 0.05 e or more.", "A Bader charge is not an oxidation state: in a salt it's usually smaller, and in an alloy it also counts how the atoms share the space.", "Our own script averages the atoms' charges, and gives any maximum of the density on a bond between two like atoms of a non-metal or metalloid to those atoms.", "The remaining notes are on the crystal's structure and ground state.", "In a crystal of molecules, the gap in r²SCAN+rVV10 was typically 35 to 45% narrower than by G₀W₀ in our tests."], "structure": {"cell": {"a": 6.327, "b": 8.989, "c": 9.772, "alpha": 77.07, "beta": 77.61, "gamma": 69.31}, "sites": [["C", "2i", 0.0284, 0.1803, 0.4347], ["C", "2i", 0.0694, 0.7215, 0.3124], ["C", "2i", 0.1146, 0.6786, 0.1647], ["C", "2i", 0.1106, 0.2866, 0.8887], ["C", "2i", 0.2515, 0.4992, 0.1655], ["C", "2i", 0.2616, 0.6914, 0.3865], ["C", "2i", 0.2519, 0.7806, 0.0629], ["C", "2i", 0.385, 0.06, 0.2358], ["H", "2i", 0.0724, 0.3185, 0.9948], ["H", "2i", 0.1658, 0.4236, 0.2441], ["H", "2i", 0.1558, 0.909, 0.0574], ["H", "2i", 0.2107, 0.159, 0.8948], ["H", "2i", 0.2629, 0.4691, 0.0612], ["H", "2i", 0.2151, 0.3549, 0.8185], ["H", "2i", 0.2825, 0.7507, 0.9564], ["H", "2i", 0.4618, 0.8055, 0.5428], ["H", "2i", 0.4243, 0.4712, 0.187], ["H", "2i", 0.4164, 0.7573, 0.0958], ["H", "2i", 0.4271, 0.0376, 0.1265], ["H", "2i", 0.4468, 0.156, 0.2438], ["H", "2i", 0.4653, 0.9502, 0.3051], ["H", "2i", 0.4575, 0.6203, 0.6081], ["O", "2i", 0.4634, 0.6201, 0.3489], ["N", "2i", 0.141, 0.2131, 0.6313], ["N", "2i", 0.1958, 0.7537, 0.5131], ["N", "2i", 0.1951, 0.1646, 0.5024], ["N", "2i", 0.3589, 0.7388, 0.5967], ["S", "2i", 0.0774, 0.1217, 0.2698]], "relaxed_in": "r²SCAN+rVV10", "starting_structure": "a measured one from the Crystallography Open Database"}, "values": {"mean_charges_e": {"C": 0.36, "H": 0.09, "O": -1.22, "N": -0.79, "S": 0.23}, "charges_of_unlike_sites_e": {"C1": 0.96, "C2": 0.62, "C3": 0.1, "C4": -0.02, "C5": -0.03, "C6": 1.41, "C7": -0.03, "C8": -0.14, "H1": 0.01, "H2": 0.0, "H3": 0.0, "H4": 0.0, "H5": 0.01, "H6": 0.05, "H7": 0.02, "H8": 0.45, "H9": 0.03, "H10": 0.03, "H11": 0.05, "H12": 0.08, "H13": 0.1, "H14": 0.45, "N1": -0.74, "N2": -0.94, "N3": -0.76, "N4": -0.71}, "mean_basin_volumes_Å3": {"C": 8.2, "H": 6.0, "O": 16.6, "N": 13.4, "S": 23.8}}, "ground_state": {"method": "r²SCAN+rVV10", "program": "our DFT code", "energy_above_hull_meV_per_atom": 236, "magnetic_order": "none"}, "notes_on_the_results": {"notes": ["The basins leave out 3% of the cell, where the density is under 0.001 electrons per bohr³.", "The remaining notes are on the crystal's structure and ground state.", "Its volume ends 8% smaller than in the measured structure from which it began. The calculation leaves out thermal and zero-point expansion."]}, "run_times": {"this_property": ["Our DFT code, r²SCAN+rVV10 single point with Bader charges (56 atoms, 90 k-points): 25 s on 16 vCPUs (AMD EPYC)."]}}